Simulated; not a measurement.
{"subject": "InAs with Si on 6.25% of the In sites (1.1×10²¹ cm⁻³)", "series": ["Dopants on 6.25% of the In sites of InAs (1.1×10²¹ cm⁻³)", "Si on In in InAs"], "host": {"name": "InAs", "space_group": "F-43m", "conventional_vectors_ang": {"a": [6.082, 0.0, 0.0], "b": [0.0, 6.082, 0.0], "c": [0.0, 0.0, 6.082]}, "about": "Its lattice was relaxed beforehand in our DFT code, with r²SCAN+rVV10.", "conduction_edge_at": "Γ", "valence_edge_at": "Γ"}, "cell": {"about": "One neutral dopant in a periodic cell with the undoped lattice, so the dopants form an ordered array, all of them substitutional, with no pairs, clusters or compensating defects. It doesn't show whether so much can be dissolved, or how much of it would be active in a real sample. In particular, one neutral dopant can't form a negative DX centre by taking another's electron.", "formula": "In15As16Si", "nearest_dopants_apart_ang": 10.5, "vectors_ang": [[-6.082, 6.082, 6.082], [6.082, -6.082, 6.082], [6.082, 6.082, -6.082]]}, "structure": {"method": "r²SCAN in VASP 6.6.1 (our patched build), on a k-mesh of 3×3×3, through Γ, with our own optimiser. PBEsol first relaxed 6 starts with no symmetry in a cell of 64 atoms: the dopant on its site, with its neighbours moved out or in, with a bond broken in either of two ways, and shaken. r²SCAN then relaxed the lowest few there, each with the symmetry that it nearly had, and the best once more with no symmetry and a bond stretched. The lowest, and up to three others that might be lower at this concentration, were then relaxed in this cell. A form with less symmetry is taken only if it's lower by about 0.03 eV. In r²SCAN, a dopant whose valence differs from the replaced atom's began with a moment, and unless one is given lost it, or was lower without it. A hybrid's own relaxation, which wasn't run, might trap a carrier that this leaves free.", "site": "In site, beside 4 As", "point_group": "-43m", "keeps_the_site's_symmetry": true, "dopant's_move_ang": 0.0, "bonds_ang": ["As 2.422", "As 2.422", "As 2.422", "As 2.422"], "the_replaced_atom's_bonds_ang": ["As 2.634", "As 2.634", "As 2.634", "As 2.634"], "atoms_near_the_dopant_ang": ["Si 0.000 0.000 0.000", "As 1.398 -1.398 -1.398", "As -1.398 1.398 -1.398", "As -1.398 -1.398 1.398", "As 1.398 1.398 1.398"]}, "lattice_strain": {"method": "r²SCAN in VASP 6.6.1 (our patched build): the doped cell's stress, less the undoped cell's and corrected for the plane waves' cutoff and the forces left on its atoms, over the host's stiffness. This is the strain that would free the cell, to first order, averaged over the dopant's orientations. It includes the free carriers' own effect. The bands below are at the undoped lattice, and the gap's further change is the undoped host's under this strain, in r²SCAN.", "known_error": "Against measured lattices, for 17 dopants in Si, Ge, diamond, GaAs, GaSb and two oxides, the median error in the strain over the dopants' density was 0.25 Å³, or 9%, with every sign right, which passed our check. In those oxides, Nb's in SrTiO₃ was 1% too large, and Sn's in In₂O₃ 37% too small. It has no layered host. ", "mean_linear_strain_percent": -0.267, "linear_strain_over_the_dopants'_density_ang3": -2.41, "gap's_further_change_eV": 0.044}, "bands": {"method": "Each method is a self-consistent run in VASP 6.6.1 (our patched build) on the structure above, with a Gaussian smearing of 0.08 eV and no spin–orbit coupling. Our own script unfolds its orbitals by projecting them on the host's Bloch states. A doped cell's band edge is where most of the weight of the host's edge state has gone, so the dopant's own states may lie in the gap beyond it. Where the dopant splits degenerate states, an edge or valley is the mean of those that fold onto one k-point of the cell. Changes are from the same cell with no dopant, and an edge's own shift is against the mean potential at the cores of the host's atoms beyond the dopant's neighbours. A share on an atom is that of the weight within all the atoms' spheres. Carriers count as free where over half of their orbital (or 35%, if that gives a whole number of them) lies on the host's few states nearest the edge, or nearly all on its nearest dozen, and the edge itself holds some. Two filled orbitals that share one such state evenly count as one. The plane waves reach 330 eV, with the PAW files As_GW, In_d_GW and Si_GW. The undoped host's Fermi surface for that many carriers comes from fine k-meshes of its primitive cell, in the same method, at 0 K, and gives the rigid bands' values. The unfolded band's shift and slope at 4 pairs of k-points then give the values with the dopant, and those with the same carriers in a uniform background in its place. Those points lie away from the array's Bragg planes, on HSE06's surface for the nearest of 0.5, 1, 2 or 3 carriers in the cell. An ordered array also slows an orbital just by mixing in the host's states that it folds nearby, as a random alloy wouldn't. So the slope is divided by that which the same mixture of up to 14 of the nearest would have in the rigid bands. The Fermi level and the edges keep the array's repulsion between those states, except among nearly level ones, whose mean is taken. The optical mass is ne²/ε₀ωp², with ωp unscreened, so a measured plasma edge lies lower by about √ε∞. It has no enhancement by phonons. None of these functionals has the carriers' dynamical screening, which narrows a real doped crystal's gap, and only the hybrid has part of their exchange. The absorption edge is the lowest vertical transition that the carriers don't block, whether or not it's allowed, with no excitons or band tails. The band that holds no carriers is taken to shift as its edge does. The array folds host states near the conduction edge onto each other, and the dopant's self-consistent potential mixes them. The scattering potential is the root-mean-square matrix element between those that first become nearly level, about 1.19 eV from the edge and 1.03 Å⁻¹ apart, times the cell's volume. Where a second band is nearly level at the same wavevector, the mean includes the element with it too, which may be zero by symmetry. In the Born approximation the rate of scattering between them goes as its square. It isn't a mobility, and says nothing of scattering between other states. It's left out where the dopant mixes them strongly with further levels.", "known_error": "The masses missed our check against measured plasma energies: for 10 pairs of host and dopant, HSE06's median error was 32%, and the meta-GGAs' 19 to 34%. In HSE06, Mo in In₂O₃ got no mass, and counts as a miss. P in Ge was within 1%, Sn in In₂O₃ about 10% too light, C in GaAs 45% too heavy, and Nb in SrTiO₃ 65% too light. Two labs' masses for Al in ZnO themselves differ by a factor of 1.8. The rise of the absorption edge, or of the Fermi level over the valence edge, missed our check: for 10 donors in oxides and GaN, HSE06's was always above the measured one, by a median of 0.24 eV, or 82%, and the meta-GGAs' by 0.23 to 0.29 eV. It had the right order in 39 of the 41 pairs of one lab's samples that differ by over 0.05 eV. The gap's narrowing by carriers missed our check: for Si in β-Ga₂O₃ and Zn in GaAs, HSE06 gave only about 12% of that inferred from measurements, and the meta-GGAs about 5%. In our tests on F in ZnO and Al in Si, a cutoff of 620 eV with finer grids moved the meta-GGAs' change of gap, Fermi level and mass by at most 1%. For Al in 54 atoms of Si, a finer k-mesh moved HSE06's by 3%, 1% and under 1%. The array's shape matters. For 147 dopants in two shapes of cell, scaled to one concentration, r²SCAN's change of gap differed by a median of 0.012 eV (28% of it), and for one in ten by over 0.04 eV, or more than its own size. Between two shapes of cell, for 120 donors and acceptors in r²SCAN, the dopant's effect on the Fermi level differed by a median of 0.006 eV (2% of its depth), and for one in ten by over 0.04 eV (9%). Its effect on the mass differed by under 4% of the mass for nine in ten. ", "HSE06, a screened hybrid": {"k_mesh": "2×2×2, shifted off Γ", "spin": "It was run without spin.", "outcome": "Each dopant gives 1 free electron to the host's conduction band, or 1.1×10²¹ cm⁻³.", "undoped_gap_eV": 0.377, "gap_change_eV": -0.14, "conduction_edge": {"shift_eV": -0.247, "weight_kept_percent": 95, "on_the_dopant_percent": 3.6}, "valence_edge": {"shift_eV": -0.107, "weight_kept_percent": 95, "on_the_dopant_percent": 0.6}, "free_electrons": {"with_the_dopant": {"fermi_level_above_the_conduction_edge_eV": 1.49, "fermi_level_above_the_valence_edge_eV": 1.727, "absorption_edge's_rise_eV": 1.459, "optical_mass_in_electron_masses": 0.254, "unscreened_plasma_energy_eV": 2.46}, "undoped_in_a_uniform_background": {"gap_change_eV": -0.055, "fermi_level_above_the_conduction_edge_eV": 1.519, "absorption_edge's_rise_eV": 1.573, "optical_mass_in_electron_masses": 0.246, "unscreened_plasma_energy_eV": 2.49}, "undoped_with_rigid_bands": {"fermi_level_above_the_conduction_edge_eV": 1.501, "absorption_edge's_rise_eV": 1.61, "optical_mass_in_electron_masses": 0.247, "unscreened_plasma_energy_eV": 2.49, "states_at_the_fermi_level_per_eV_cm3": 5e+21}}, "band_at_the_fermi_surface": {"slope_over_the_undoped_band's": 0.97, "at_each_pair_of_k_points": [0.99, 0.96, 0.97, 0.97], "with_only_the_seven_nearest_put_down_to_the_array": 0.95, "with_the_array's_own_slowing": 0.89, "weight_kept_percent": 85, "on_the_dopant_percent": 6.3, "mostly_in_its_shell": "s", "on_the_replaced_atom_when_undoped_percent": 3.3}, "scattering_potential_for_electrons_eV_ang3": 62.0}, "r²SCAN, a meta-GGA": {"k_mesh": "6×6×6, shifted off Γ", "spin": "It was run without spin.", "outcome": "Each dopant gives 1 free electron to the host's conduction band, or 1.1×10²¹ cm⁻³.", "gap_change_eV": -0.098, "conduction_edge": {"shift_eV": -0.208, "weight_kept_percent": 95, "on_the_dopant_percent": 3.4}, "valence_edge": {"shift_eV": -0.111, "weight_kept_percent": 94, "on_the_dopant_percent": 0.6}, "free_electrons": {"with_the_dopant": {"fermi_level_above_the_conduction_edge_eV": 1.421, "fermi_level_above_the_valence_edge_eV": 1.451, "absorption_edge's_rise_eV": 1.423, "optical_mass_in_electron_masses": 0.264, "unscreened_plasma_energy_eV": 2.41}, "undoped_in_a_uniform_background": {"gap_change_eV": -0.015, "fermi_level_above_the_conduction_edge_eV": 1.451, "absorption_edge's_rise_eV": 1.536, "optical_mass_in_electron_masses": 0.254, "unscreened_plasma_energy_eV": 2.45}, "undoped_with_rigid_bands": {"fermi_level_above_the_conduction_edge_eV": 1.45, "absorption_edge's_rise_eV": 1.55, "optical_mass_in_electron_masses": 0.254, "unscreened_plasma_energy_eV": 2.46, "states_at_the_fermi_level_per_eV_cm3": 5.3e+21}, "rigid_bands'_change_with_spin_orbit_coupling": {"fermi_level's_depth_eV": -0.004, "optical_mass_percent": 0}}, "band_at_the_fermi_surface": {"slope_over_the_undoped_band's": 0.96, "at_each_pair_of_k_points": [0.99, 0.95, 0.96, 0.96], "with_only_the_seven_nearest_put_down_to_the_array": 0.93, "with_the_array's_own_slowing": 0.88, "weight_kept_percent": 84, "on_the_dopant_percent": 6.0, "mostly_in_its_shell": "s", "on_the_replaced_atom_when_undoped_percent": 3.4}, "scattering_potential_for_electrons_eV_ang3": 56.0}, "TASK, a meta-GGA made for band gaps": {"k_mesh": "6×6×6, shifted off Γ", "spin": "It was run without spin.", "outcome": "Each dopant gives 1 free electron to the host's conduction band, or 1.1×10²¹ cm⁻³.", "gap_change_eV": -0.121, "conduction_edge": {"shift_eV": -0.238, "weight_kept_percent": 96, "on_the_dopant_percent": 4.0}, "valence_edge": {"shift_eV": -0.116, "weight_kept_percent": 95, "on_the_dopant_percent": 0.5}, "free_electrons": {"with_the_dopant": {"fermi_level_above_the_conduction_edge_eV": 1.369, "fermi_level_above_the_valence_edge_eV": 1.901, "absorption_edge's_rise_eV": 1.365, "optical_mass_in_electron_masses": 0.279, "unscreened_plasma_energy_eV": 2.34}, "undoped_in_a_uniform_background": {"gap_change_eV": -0.037, "fermi_level_above_the_conduction_edge_eV": 1.399, "absorption_edge's_rise_eV": 1.479, "optical_mass_in_electron_masses": 0.27, "unscreened_plasma_energy_eV": 2.38}, "undoped_with_rigid_bands": {"fermi_level_above_the_conduction_edge_eV": 1.391, "absorption_edge's_rise_eV": 1.508, "optical_mass_in_electron_masses": 0.271, "unscreened_plasma_energy_eV": 2.38, "states_at_the_fermi_level_per_eV_cm3": 5.5e+21}}, "band_at_the_fermi_surface": {"slope_over_the_undoped_band's": 0.97, "at_each_pair_of_k_points": [0.99, 0.96, 0.97, 0.97], "with_only_the_seven_nearest_put_down_to_the_array": 0.95, "with_the_array's_own_slowing": 0.91, "weight_kept_percent": 87, "on_the_dopant_percent": 6.0, "mostly_in_its_shell": "s", "on_the_replaced_atom_when_undoped_percent": 3.2}, "scattering_potential_for_electrons_eV_ang3": 41.0}, "LAK, a meta-GGA made for gaps and bonding": {"k_mesh": "6×6×6, shifted off Γ", "spin": "It was run without spin.", "outcome": "Each dopant gives 1 free electron to the host's conduction band, or 1.1×10²¹ cm⁻³.", "gap_change_eV": -0.123, "conduction_edge": {"shift_eV": -0.225, "weight_kept_percent": 95, "on_the_dopant_percent": 3.8}, "valence_edge": {"shift_eV": -0.102, "weight_kept_percent": 94, "on_the_dopant_percent": 0.6}, "free_electrons": {"with_the_dopant": {"fermi_level_above_the_conduction_edge_eV": 1.28, "fermi_level_above_the_valence_edge_eV": 1.746, "absorption_edge's_rise_eV": 1.258, "optical_mass_in_electron_masses": 0.279, "unscreened_plasma_energy_eV": 2.34}, "undoped_in_a_uniform_background": {"gap_change_eV": -0.014, "fermi_level_above_the_conduction_edge_eV": 1.318, "absorption_edge's_rise_eV": 1.405, "optical_mass_in_electron_masses": 0.269, "unscreened_plasma_energy_eV": 2.39}, "undoped_with_rigid_bands": {"fermi_level_above_the_conduction_edge_eV": 1.318, "absorption_edge's_rise_eV": 1.419, "optical_mass_in_electron_masses": 0.268, "unscreened_plasma_energy_eV": 2.39, "states_at_the_fermi_level_per_eV_cm3": 5.4e+21}}, "band_at_the_fermi_surface": {"slope_over_the_undoped_band's": 0.96, "at_each_pair_of_k_points": [0.99, 0.95, 0.96, 0.96], "with_only_the_seven_nearest_put_down_to_the_array": 0.93, "with_the_array's_own_slowing": 0.85, "weight_kept_percent": 81, "on_the_dopant_percent": 7.1, "mostly_in_its_shell": "s", "on_the_replaced_atom_when_undoped_percent": 3.3}, "scattering_potential_for_electrons_eV_ang3": 60.0}}, "run_times": ["PBEsol relaxation of a doped cell in VASP, 6 runs (64 atoms): 215 to 490 s each on 8 vCPUs (AMD EPYC, Intel Xeon).", "r²SCAN relaxation of a doped cell in VASP, 3 runs (64 atoms): 662 to 2,974 s each on 32 vCPUs (AMD EPYC, Intel Xeon).", "r²SCAN relaxation of a doped cell in VASP (32 atoms): 633 s on 8 vCPUs (AMD EPYC).", "r²SCAN bands of the doped cell in VASP (32 atoms): 618 s on 16 vCPUs (AMD EPYC).", "r²SCAN stress of the doped cell in VASP (32 atoms): 910 s on 16 vCPUs (AMD EPYC).", "r²SCAN stress of the undoped cell in VASP (32 atoms): 982 s on 16 vCPUs (AMD EPYC).", "r²SCAN bands of the undoped cell in VASP (32 atoms): 866 s on 16 vCPUs (AMD EPYC).", "r²SCAN bands of the undoped cell with carriers in a uniform background in VASP (32 atoms): 620 s on 16 vCPUs (AMD EPYC).", "TASK bands of the doped cell in VASP (32 atoms): 850 s on 16 vCPUs (AMD EPYC).", "TASK bands of the undoped cell in VASP (32 atoms): 828 s on 16 vCPUs (AMD EPYC).", "TASK bands of the undoped cell with carriers in a uniform background in VASP (32 atoms): 881 s on 16 vCPUs (AMD EPYC).", "LAK bands of the doped cell in VASP (32 atoms): 639 s on 16 vCPUs (AMD EPYC).", "LAK bands of the undoped cell in VASP (32 atoms): 733 s on 16 vCPUs (AMD EPYC).", "LAK bands of the undoped cell with carriers in a uniform background in VASP (32 atoms): 750 s on 16 vCPUs (AMD EPYC).", "HSE06 bands of the doped cell in VASP (32 atoms): 1,722 s on 32 vCPUs (AMD EPYC).", "HSE06 bands of the undoped cell in VASP (32 atoms): 1,824 s on 32 vCPUs (AMD EPYC).", "HSE06 bands of the undoped cell with carriers in a uniform background in VASP (32 atoms): 1,968 s on 32 vCPUs (AMD EPYC)."]}